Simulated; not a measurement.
{"formula": "MnGaSn", "space_group": "I4/mmm", "property": "relaxed structure and formation energy", "method": {"name": "r²SCAN", "program": "dft", "known_error": "On magnetic metals in our tests, it missed measured formation enthalpies by 0.08 eV per atom and volumes by 2% on average. Its competing phases and elements may have used one too. Put on one zero, their energies agreed within 0.13 meV per atom in nine of ten, but about one magnetic run in fifty ended in another state."}, "notes": ["A learned potential took the relaxation's first steps, and DFT finished it. No distortion of lower symmetry was looked for, except any that an order of spins or orbitals brings, so the crystal may be unstable against one.", "The values with spin–orbit coupling rest on a further run, with no atom moved and the spins started along c. All the others leave it out.", "The hull is built from a list of measured and predicted phases of these elements, in the same method. Most of those were relaxed by a learned potential and then loosely by DFT, which in a few left the potential's cell as it was.", "In our tests the cohesive energies of 22 transition metals missed by 0.4 eV per atom on average, and a compound carries its elements' errors in proportion.", "The states at the Fermi level are averaged over about 0.1 eV.", "Our list of phases has no other structure of this formula, so none was compared.", "r²SCAN puts grey tin, the reference for Sn, about 0.1 eV per atom too far below white tin, the metal (against the real difference in Mehl et al., arXiv:2010.07168). So a metal's formation energy can be about 0.1 eV too high for each Sn atom, as our fit to measured intermetallics also finds, with a wide scatter. That changes its energy above the hull only where elemental Sn is a competing phase.", "r²SCAN can give a metal moments that are too large, or that the real one lacks, and can choose the wrong order.", "r²SCAN's large moments on Mn made several metals' volumes over 5% too large in our tests."], "caution": "Some of these results are doubtful; see the notes after them.", "values": {"formation_energy_eV_per_atom": -0.08, "energy_above_hull_meV_per_atom": 77, "cohesive_energy_eV_per_atom": 3.19, "band_gap_eV": 0.0, "states_at_fermi_level_per_eV_per_atom": 0.45, "unenhanced_sommerfeld_coefficient_mJ_per_K2_per_mol_of_atoms": 1.05, "density_g_per_cm3": 7.13, "volume_Å3_per_atom": 18.9, "magnetic_order": "antiferromagnetic", "kind_of_order_is_decided_in_this_method": false, "net_moment_μB_per_formula_unit": 0.0, "formation_energy_with_spin_orbit_eV_per_atom": -0.079, "band_gap_with_spin_orbit_eV": 0.0, "states_at_fermi_level_with_spin_orbit_per_eV_per_atom": 0.45, "dimensions_of_bonding": 3, "is_polar": false, "nearest_neighbours_Å": {"Mn–Ga": 2.69, "Ga–Sn": 2.73}, "neighbours": {"Mn": "4 Ga at 2.69 Å, 4 Sn at 2.84 Å and 4 Mn at 3.01 Å [cuboctahedron]", "Ga": "4 Mn at 2.69 Å and 5 Sn (1 at 2.73 and 4 at 3.02 Å)", "Sn": "5 Ga (1 at 2.73 and 4 at 3.02 Å) and 4 Mn at 2.84 Å"}, "shortest_distances_of_other_pairs_Å": {"Ga–Ga": 3.29, "Sn–Sn": 3.77}, "lowest_mixture_of_other_formulas": [{"formula": "MnGa", "space_group": "P4/mmm", "share_of_atoms": 0.667, "formation_energy_eV_per_atom": -0.236, "structure_is_from": "the Materials Project"}, {"formula": "Sn", "share_of_atoms": 0.333}], "energy_above_that_mixture_meV_per_atom": 77}, "structure": {"cell": {"a": 4.257, "c": 12.514}, "sites": [["Mn", "4c", 0, 0.5, 0], ["Ga", "4e", 0, 0, 0.1315], ["Sn", "4e", 0, 0, 0.3495]], "relaxed_in": "r²SCAN", "before_relaxation": {"source": "a calculated one from the Alexandria database", "space_group": "I4/mmm", "cell": {"a": 4.146, "c": 12.443}, "sites": [["Mn", "4c", 0, 0.5, 0], ["Ga", "4e", 0, 0, 0.1296], ["Sn", "4e", 0, 0, 0.3492]]}}, "notes_on_the_results": {"notes": ["The formation energy is relative to antiferromagnetic δ-Mn (lower in r²SCAN than its usual form), α-Ga and grey Sn.", "The magnetic order is undecided, since the lowest states are too close to rank with confidence."]}, "run_times": {"relaxation_and_ground_state": ["The learned potential PET-OMat, first guess at the structure, which DFT may not use (6 atoms): 12 s on 4 vCPUs (Intel Xeon).", "r²SCAN single point, 14 runs (spin-polarised): from 5 s (6 atoms, 100 k-points) to 47 s (24 atoms, 128 k-points, light settings) on 4 vCPUs, summing to 4.0 min.", "r²SCAN single point (24 atoms, 128 k-points, spin-polarised, light settings): 3 s on one H100 GPU.", "r²SCAN relaxation, 4 runs (spin-polarised): from 12 s (6 atoms, 400 k-points, 6 steps) to 40 s (12 atoms, 162 k-points, 7 steps) on 4 vCPUs, summing to 1.8 min.", "r²SCAN single point with band energies (12 atoms, 392 k-points, bands at 121 k-points, spin-polarised): 3 s on one H100 GPU.", "r²SCAN single point with density of states (12 atoms, 147 k-points, 1,176-point k-mesh for the density of states, spin-polarised): 3 s on one H100 GPU.", "r²SCAN+SOC single point with density of states (12 atoms, 147 k-points, 1,176-point k-mesh for the density of states): 15 s on one H100 GPU.", "Together these used 24 vCPU-minutes and 24 s of an H100."]}}